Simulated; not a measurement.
{"formula": "Rb2Ti4O9", "space_group": "C2/m", "property": "infrared spectrum", "method": {"name": "r²SCAN, from the harmonic vibrations at Γ and the Born charges", "program": "dft", "known_error": "In our tests of r²SCAN on 200 measured infrared and Raman lines of 41 crystals, half of the frequencies were within 1.6% and nine in ten within 7%, soft ones worst, but no intensity was compared with a measurement."}, "notes": ["By symmetry, the optical modes are 30Ag + 15Bg, seen in Raman spectra alone; and 14Au + 28Bu, seen in infrared spectra alone.", "Only a few kinds of bond are examined in naming a mode's motion, so it may also stretch others.", "The lines are at their harmonic, transverse frequencies. Stability away from Γ wasn't calculated. Intensities are areas, averaged over directions and for a mole of the formula as it's written. A relative one has the largest as 100, and is null where symmetry forbids the line. Brackets give the direction of the field that is absorbed. Only the main shares of the kinetic energy are given.", "The remaining notes are on the crystal's structure and ground state.", "In a wide-gap oxide of Ti, V, Nb, Ta, Mo or W, the gap in r²SCAN is typically 0 to 15% below the measured edge of absorption, by our tests."], "structure": {"cell": {"a": 19.095, "b": 3.794, "c": 12.07, "beta": 106.6}, "sites": [["Rb", "4i", 0.0205, 0, 0.331], ["Rb", "4i", 0.0839, 0, 0.0825], ["Ti", "4i", 0.2537, 0, 0.8342], ["Ti", "4i", 0.2952, 0, 0.6035], ["Ti", "4i", 0.3347, 0, 0.3756], ["Ti", "4i", 0.373, 0, 0.1394], ["O", "4i", 0.1544, 0, 0.8565], ["O", "4i", 0.1942, 0, 0.6414], ["O", "4i", 0.2305, 0, 0.4217], ["O", "4i", 0.2668, 0, 0.2001], ["O", "4i", 0.3145, 0, 0.9735], ["O", "4i", 0.3348, 0, 0.7565], ["O", "4i", 0.3727, 0, 0.5374], ["O", "4i", 0.4094, 0, 0.3172], ["O", "4i", 0.459, 0, 0.1215]], "relaxed_in": "r²SCAN", "starting_structure": "a calculated one from the Materials Cloud three-dimensional crystals database, as copied in the data set Massive Atomic Diversity"}, "values": {"infrared_active_lines": 42, "strongest_line_cm-1": 415, "its_intensity_km_per_mol": 4449, "total_intensity_km_per_mol": 18903, "highest_polar_longitudinal_frequency_cm-1": 941, "lines": [{"frequency_cm-1": 58, "symmetry": "Ag", "relative_intensity": null, "raman_active": true, "kinetic_energy": "Rb 98%"}, {"frequency_cm-1": 58, "symmetry": "Bu (⊥ b)", "relative_intensity": 1, "raman_active": false, "kinetic_energy": "Rb 75%"}, {"frequency_cm-1": 66, "symmetry": "Bg", "relative_intensity": null, "raman_active": true, "kinetic_energy": "Rb 94%"}, {"frequency_cm-1": 71, "symmetry": "Bg", "relative_intensity": null, "raman_active": true, "kinetic_energy": "Rb 95%"}, {"frequency_cm-1": 72, "symmetry": "Au (∥ b)", "relative_intensity": 0, "raman_active": false, "kinetic_energy": "Rb 97%"}, {"frequency_cm-1": 77, "symmetry": "Bu (⊥ b)", "relative_intensity": 0, "raman_active": false, "kinetic_energy": "Rb 91%"}, {"frequency_cm-1": 82, "symmetry": "Ag", "relative_intensity": null, "raman_active": true, "kinetic_energy": "Rb 88%"}, {"frequency_cm-1": 86, "symmetry": "Ag", "relative_intensity": null, "raman_active": true, "kinetic_energy": "Rb 88%"}, {"frequency_cm-1": 97, "symmetry": "Au (∥ b)", "relative_intensity": 0, "raman_active": false, "kinetic_energy": "Rb 64%, Ti 24%"}, {"frequency_cm-1": 99, "symmetry": "Bu (⊥ b)", "relative_intensity": 2, "raman_active": false, "kinetic_energy": "Rb 85%"}, {"frequency_cm-1": 113, "symmetry": "Bg", "relative_intensity": null, "raman_active": true, "kinetic_energy": "Ti 57%, O 36%"}, {"frequency_cm-1": 113, "symmetry": "Bu (⊥ b)", "relative_intensity": 4, "raman_active": false, "kinetic_energy": "Rb 66%, O 19%"}, {"frequency_cm-1": 114, "symmetry": "Ag", "relative_intensity": null, "raman_active": true, "kinetic_energy": "Rb 49%, Ti 27%, O 24%"}, {"frequency_cm-1": 125, "symmetry": "Bu (⊥ b)", "relative_intensity": 0, "raman_active": false, "kinetic_energy": "Ti 49%, O 41%"}, {"frequency_cm-1": 127, "symmetry": "Au (∥ b)", "relative_intensity": 0, "raman_active": false, "kinetic_energy": "Ti 61%, O 35%"}, {"frequency_cm-1": 130, "symmetry": "Ag", "relative_intensity": null, "raman_active": true, "kinetic_energy": "Ti 47%, Rb 33%, O 20%"}, {"frequency_cm-1": 143, "symmetry": "Ag", "relative_intensity": null, "raman_active": true, "kinetic_energy": "Ti 39%, Rb 35%, O 27%"}, {"frequency_cm-1": 152, "symmetry": "Bg", "relative_intensity": null, "raman_active": true, "kinetic_energy": "Ti 69%, O 29%"}, {"frequency_cm-1": 169, "symmetry": "Ag", "relative_intensity": null, "raman_active": true, "kinetic_energy": "Ti 61%, O 35%"}, {"frequency_cm-1": 170, "symmetry": "Au (∥ b)", "relative_intensity": 0, "raman_active": false, "kinetic_energy": "Ti 69%, O 31%"}, {"frequency_cm-1": 185, "symmetry": "Bg", "relative_intensity": null, "raman_active": true, "kinetic_energy": "Ti 84%, O 15%"}, {"frequency_cm-1": 194, "symmetry": "Au (∥ b)", "relative_intensity": 0, "raman_active": false, "kinetic_energy": "Ti 77%, O 23%"}, {"frequency_cm-1": 196, "symmetry": "Bg", "relative_intensity": null, "raman_active": true, "kinetic_energy": "Ti 76%, O 23%"}, {"frequency_cm-1": 201, "symmetry": "Ag", "relative_intensity": null, "raman_active": true, "kinetic_energy": "O 50%, Ti 49%"}, {"frequency_cm-1": 214, "symmetry": "Bu (⊥ b)", "relative_intensity": 10, "raman_active": false, "kinetic_energy": "O 51%, Ti 47%"}, {"frequency_cm-1": 219, "symmetry": "Bu (⊥ b)", "relative_intensity": 4, "raman_active": false, "kinetic_energy": "O 65%, Ti 34%"}, {"frequency_cm-1": 222, "symmetry": "Ag", "relative_intensity": null, "raman_active": true, "kinetic_energy": "O 64%, Ti 35%"}, {"frequency_cm-1": 230, "symmetry": "Bg", "relative_intensity": null, "raman_active": true, "kinetic_energy": "O 81%, Ti 19%"}, {"frequency_cm-1": 231, "symmetry": "Bu (⊥ b)", "relative_intensity": 14, "raman_active": false, "kinetic_energy": "Ti 58%, O 42%"}, {"frequency_cm-1": 241, "symmetry": "Au (∥ b)", "relative_intensity": 0, "raman_active": false, "kinetic_energy": "O 65%, Ti 35%"}, {"frequency_cm-1": 244, "symmetry": "Bu (⊥ b)", "relative_intensity": 9, "raman_active": false, "kinetic_energy": "Ti 61%, O 39%"}, {"frequency_cm-1": 252, "symmetry": "Ag", "relative_intensity": null, "raman_active": true, "kinetic_energy": "Ti 62%, O 37%"}, {"frequency_cm-1": 261, "symmetry": "Ag", "relative_intensity": null, "raman_active": true, "kinetic_energy": "O 59%, Ti 41%"}, {"frequency_cm-1": 263, "symmetry": "Bg", "relative_intensity": null, "raman_active": true, "kinetic_energy": "O 97%"}, {"frequency_cm-1": 263, "symmetry": "Au (∥ b)", "relative_intensity": 0, "raman_active": false, "kinetic_energy": "O 95%"}, {"frequency_cm-1": 266, "symmetry": "Bu (⊥ b)", "relative_intensity": 0, "raman_active": false, "kinetic_energy": "O 67%, Ti 32%"}, {"frequency_cm-1": 271, "symmetry": "Au (∥ b)", "relative_intensity": 9, "raman_active": false, "kinetic_energy": "O 80%, Ti 20%"}, {"frequency_cm-1": 274, "symmetry": "Ag", "relative_intensity": null, "raman_active": true, "kinetic_energy": "O 64%, Ti 36%"}, {"frequency_cm-1": 275, "symmetry": "Bg", "relative_intensity": null, "raman_active": true, "kinetic_energy": "O 76%, Ti 23%"}, {"frequency_cm-1": 285, "symmetry": "Au (∥ b)", "relative_intensity": 46, "raman_active": false, "kinetic_energy": "O 68%, Ti 32%"}, {"frequency_cm-1": 289, "symmetry": "Bg", "relative_intensity": null, "raman_active": true, "kinetic_energy": "O 75%, Ti 24%"}, {"frequency_cm-1": 291, "symmetry": "Ag", "relative_intensity": null, "raman_active": true, "kinetic_energy": "Ti 55%, O 44%"}, {"frequency_cm-1": 291, "symmetry": "Au (∥ b)", "relative_intensity": 1, "raman_active": false, "kinetic_energy": "O 85%"}, {"frequency_cm-1": 292, "symmetry": "Bu (⊥ b)", "relative_intensity": 28, "raman_active": false, "kinetic_energy": "O 60%, Ti 40%"}, {"frequency_cm-1": 299, "symmetry": "Bg", "relative_intensity": null, "raman_active": true, "kinetic_energy": "O 83%, Ti 17%"}, {"frequency_cm-1": 305, "symmetry": "Bu (⊥ b)", "relative_intensity": 26, "raman_active": false, "kinetic_energy": "O 81%, Ti 19%"}, {"frequency_cm-1": 310, "symmetry": "Bu (⊥ b)", "relative_intensity": 4, "raman_active": false, "kinetic_energy": "Ti 50%, O 50%"}, {"frequency_cm-1": 315, "symmetry": "Ag", "relative_intensity": null, "raman_active": true, "kinetic_energy": "O 71%, Ti 29%"}, {"frequency_cm-1": 321, "symmetry": "Bu (⊥ b)", "relative_intensity": 0, "raman_active": false, "kinetic_energy": "O 86%"}, {"frequency_cm-1": 327, "symmetry": "Ag", "relative_intensity": null, "raman_active": true, "kinetic_energy": "O 78%, Ti 21%"}, {"frequency_cm-1": 339, "symmetry": "Ag", "relative_intensity": null, "raman_active": true, "kinetic_energy": "O 69%, Ti 31%"}, {"frequency_cm-1": 345, "symmetry": "Bu (⊥ b)", "relative_intensity": 5, "raman_active": false, "kinetic_energy": "O 59%, Ti 41%"}, {"frequency_cm-1": 355, "symmetry": "Ag", "relative_intensity": null, "raman_active": true, "kinetic_energy": "O 81%, Ti 19%"}, {"frequency_cm-1": 375, "symmetry": "Ag", "relative_intensity": null, "raman_active": true, "kinetic_energy": "O 81%, Ti 19%"}, {"frequency_cm-1": 382, "symmetry": "Bu (⊥ b)", "relative_intensity": 3, "raman_active": false, "kinetic_energy": "O 82%, Ti 18%"}, {"frequency_cm-1": 387, "symmetry": "Ag", "relative_intensity": null, "raman_active": true, "kinetic_energy": "O 91%"}, {"frequency_cm-1": 402, "symmetry": "Bu (⊥ b)", "relative_intensity": 14, "raman_active": false, "kinetic_energy": "O 80%, Ti 20%"}, {"frequency_cm-1": 415, "symmetry": "Au (∥ b)", "relative_intensity": 100, "raman_active": false, "kinetic_energy": "O 89%", "motion": "stretches Ti–O"}, {"frequency_cm-1": 427, "symmetry": "Bu (⊥ b)", "relative_intensity": 3, "raman_active": false, "kinetic_energy": "O 88%"}, {"frequency_cm-1": 437, "symmetry": "Bg", "relative_intensity": null, "raman_active": true, "kinetic_energy": "O 88%", "motion": "stretches Ti–O"}, {"frequency_cm-1": 443, "symmetry": "Ag", "relative_intensity": null, "raman_active": true, "kinetic_energy": "O 95%"}, {"frequency_cm-1": 459, "symmetry": "Ag", "relative_intensity": null, "raman_active": true, "kinetic_energy": "O 82%, Ti 18%", "motion": "stretches Ti–O"}, {"frequency_cm-1": 466, "symmetry": "Bu (⊥ b)", "relative_intensity": 1, "raman_active": false, "kinetic_energy": "O 92%"}, {"frequency_cm-1": 467, "symmetry": "Au (∥ b)", "relative_intensity": 15, "raman_active": false, "kinetic_energy": "O 92%", "motion": "stretches Ti–O"}, {"frequency_cm-1": 479, "symmetry": "Ag", "relative_intensity": null, "raman_active": true, "kinetic_energy": "O 91%", "motion": "stretches Ti–O"}, {"frequency_cm-1": 490, "symmetry": "Ag", "relative_intensity": null, "raman_active": true, "kinetic_energy": "O 93%"}, {"frequency_cm-1": 493, "symmetry": "Bu (⊥ b)", "relative_intensity": 1, "raman_active": false, "kinetic_energy": "O 93%"}, {"frequency_cm-1": 504, "symmetry": "Bg", "relative_intensity": null, "raman_active": true, "kinetic_energy": "O 94%", "motion": "stretches Ti–O"}, {"frequency_cm-1": 528, "symmetry": "Bu (⊥ b)", "relative_intensity": 3, "raman_active": false, "kinetic_energy": "O 79%, Ti 20%", "motion": "stretches Ti–O"}, {"frequency_cm-1": 531, "symmetry": "Ag", "relative_intensity": null, "raman_active": true, "kinetic_energy": "O 75%, Ti 25%", "motion": "stretches Ti–O"}, {"frequency_cm-1": 549, "symmetry": "Au (∥ b)", "relative_intensity": 0, "raman_active": false, "kinetic_energy": "O 97%", "motion": "stretches Ti–O"}, {"frequency_cm-1": 569, "symmetry": "Bu (⊥ b)", "relative_intensity": 10, "raman_active": false, "kinetic_energy": "O 87%"}, {"frequency_cm-1": 588, "symmetry": "Bg", "relative_intensity": null, "raman_active": true, "kinetic_energy": "O 98%", "motion": "stretches Ti–O"}, {"frequency_cm-1": 608, "symmetry": "Bu (⊥ b)", "relative_intensity": 15, "raman_active": false, "kinetic_energy": "O 66%, Ti 34%", "motion": "stretches Ti–O"}, {"frequency_cm-1": 613, "symmetry": "Au (∥ b)", "relative_intensity": 0, "raman_active": false, "kinetic_energy": "O 99%", "motion": "stretches Ti–O"}, {"frequency_cm-1": 619, "symmetry": "Ag", "relative_intensity": null, "raman_active": true, "kinetic_energy": "O 69%, Ti 31%", "motion": "stretches Ti–O"}, {"frequency_cm-1": 634, "symmetry": "Bg", "relative_intensity": null, "raman_active": true, "kinetic_energy": "O 99%", "motion": "stretches Ti–O"}, {"frequency_cm-1": 645, "symmetry": "Ag", "relative_intensity": null, "raman_active": true, "kinetic_energy": "O 83%, Ti 17%", "motion": "stretches Ti–O"}, {"frequency_cm-1": 656, "symmetry": "Bu (⊥ b)", "relative_intensity": 33, "raman_active": false, "kinetic_energy": "O 76%, Ti 24%", "motion": "stretches Ti–O"}, {"frequency_cm-1": 737, "symmetry": "Bu (⊥ b)", "relative_intensity": 21, "raman_active": false, "kinetic_energy": "O 82%, Ti 18%", "motion": "stretches Ti–O"}, {"frequency_cm-1": 744, "symmetry": "Ag", "relative_intensity": null, "raman_active": true, "kinetic_energy": "O 79%, Ti 21%", "motion": "stretches Ti–O"}, {"frequency_cm-1": 800, "symmetry": "Bu (⊥ b)", "relative_intensity": 1, "raman_active": false, "kinetic_energy": "O 78%, Ti 22%", "motion": "stretches Ti–O"}, {"frequency_cm-1": 804, "symmetry": "Bu (⊥ b)", "relative_intensity": 31, "raman_active": false, "kinetic_energy": "O 74%, Ti 26%", "motion": "stretches Ti–O"}, {"frequency_cm-1": 808, "symmetry": "Ag", "relative_intensity": null, "raman_active": true, "kinetic_energy": "O 82%, Ti 18%", "motion": "stretches Ti–O"}, {"frequency_cm-1": 856, "symmetry": "Ag", "relative_intensity": null, "raman_active": true, "kinetic_energy": "O 74%, Ti 26%", "motion": "stretches Ti–O"}, {"frequency_cm-1": 863, "symmetry": "Ag", "relative_intensity": null, "raman_active": true, "kinetic_energy": "O 76%, Ti 24%", "motion": "stretches Ti–O"}, {"frequency_cm-1": 914, "symmetry": "Bu (⊥ b)", "relative_intensity": 7, "raman_active": false, "kinetic_energy": "O 80%, Ti 20%", "motion": "stretches Ti–O"}]}, "ground_state": {"method": "r²SCAN", "program": "dft", "energy_above_hull_meV_per_atom": 0, "magnetic_order": "none"}, "notes_on_the_results": {"notes": ["The Born charges, as means over directions and each element's atoms, are 1.37 for Rb, 4.75 for Ti and −2.42 for O. A line's dipole needn't follow from the mean Born charges, since their principal values run from 0.92 to 1.98 for Rb, from 2.58 to 6.17 for Ti and from −5.15 to −0.89 for O."]}, "run_times": {"this_property": ["r²SCAN DFPT Γ-point phonons, permittivity and Born charges with their ground state (30 atoms, 24 k-points, further k-points of its own for the field's response): 2.8 min on 4 vCPUs (AMD EPYC 9R45)."]}}